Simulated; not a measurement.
{"formula": "InGaN2", "space_group": "Pmc2_1", "property": "surface energy and band edges", "of": {"face": "(1 1 0)", "termination": "InGaN2, with InGaN2 at 0.96 Å beneath it as cut"}, "method": {"name": "r²SCAN on a slab, with HSE06 for the band edges that are marked so", "program": "dft", "known_error": "In our tests on ten faces, ionisation energies were on average 0.4 eV off in HSE06 and 0.8 in r²SCAN, and up to 1.1 and 1.7 too low (MgO), and seven faces' affinities 0.3 and 0.4 eV off on average, and up to 0.9 and 1.2; the surface energy is untested."}, "notes": ["The cut breaks 5.4 Ga–N (1.98 Å) and 5.4 In–N (2.13 Å) bonds per nm², for the two new faces together.", "The slab is bare and stoichiometric. A learned potential (PET-OMat) chose its cut and starting positions, from which r²SCAN relaxed it, with its middle held. A reconstruction may have been missed."], "values": {"surface_energy_J_per_m2": 1.52, "ionisation_energy_eV": 5.39, "electron_affinity_eV": 4.54, "ionisation_energy_hse06_eV": 5.77, "electron_affinity_hse06_eV": 4.18, "gap_at_face_eV": 0.85, "tensile_surface_stress_averaged_over_directions_N_per_m": -0.9, "outer_atoms_move_out_from_slab_middle_A": {"N": {"least": -0.1, "greatest": 0.04}, "Ga": -0.37, "In": -0.14}}, "structure": {"cell": {"a": 3.344, "b": 5.855, "c": 5.452}, "sites": [["In", "2a", 0, 0.1736, 0], ["Ga", "2b", 0.5, 0.3394, 0.499], ["N", "2a", 0, 0.1838, 0.6014], ["N", "2b", 0.5, 0.3573, 0.1423]], "relaxed_in": "r²SCAN", "starting_structure": "an ordered model of a disordered alloy, made by putting other elements into a structure from the Materials Project or the Crystallography Open Database and relaxing it with the learned potential PET-OMat", "slab": {"atoms": 48, "thickness_A": 17.4, "surface_cell": {"a": 5.45, "b": 6.74, "gamma": 90.0}}}, "ground_state": {"method": "r²SCAN", "program": "dft", "energy_above_hull_meV_per_atom": 33, "magnetic_order": "none"}, "notes_on_the_results": {"notes": ["The remaining notes are on the crystal's structure and ground state.", "At its size, the gap in r²SCAN is typically 20 to 40% too narrow, by our tests, and can be under half the real one."]}, "run_times": {"this_property": ["The learned potential PET-OMat, first guess at the structure, which DFT may not use (8 atoms): 11 s on 4 vCPUs (AMD EPYC).", "The learned potential PET-OMat, screening and relaxations of candidate slabs, 3 runs (at most 128 atoms): from 27 s (1 face) to 2.8 min (13 faces) on 16 vCPUs (Intel Xeon), summing to 3.8 min.", "r²SCAN relaxation in a fixed cell, 8 runs (cell with vacuum): from 9 s (24 atoms, 35 k-points, 5 steps) to 40 s (48 atoms, 20 k-points, 6 steps) on 16 vCPUs (AMD EPYC), summing to 3.2 min.", "r²SCAN single point, 7 runs (cell with vacuum): from 18 s (32 atoms, 54 k-points) to 35 s (48 atoms, 30 k-points) on 16 vCPUs (AMD EPYC), summing to 3.1 min.", "r²SCAN single point, 9 runs: from 11 s (8 atoms, 330 k-points) to 56 s (24 atoms, 54 k-points, cell with vacuum) on 4 vCPUs (AMD EPYC), summing to 3.6 min.", "r²SCAN single point with band energies, 4 runs (cell with vacuum): from 41 s (32 atoms, 54 k-points, bands at 37 k-points) to 97 s (48 atoms, 30 k-points, bands at 28 k-points) on 16 vCPUs (AMD EPYC), summing to 3.9 min.", "r²SCAN single point with band energies, 2 runs (8 atoms, bands at 1 k-point): 8 s (160 k-points) and 9 s (250 k-points) on 4 vCPUs (AMD EPYC).", "HSE06 single point (8 atoms, 160 k-points): 10 s on 16 vCPUs (AMD EPYC).", "HSE06 single point, 4 runs (cell with vacuum): from 64 s (24 atoms, 15 k-points) to 5.7 min (32 atoms, 9 k-points) on 16 vCPUs (AMD EPYC), summing to 13 min.", "Together these used 7.5 vCPU-hours.", "These runs were for 4 cuts of its faces together."]}}